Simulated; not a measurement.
{"formula": "YZr3Ir2", "space_group": "Pmc2_1", "property": "Mössbauer parameters", "of": {"nucleus": "193Ir"}, "method": {"name": "r²SCAN", "program": "dft", "known_error": "These runs use's own PAW data, which differ from the ground state's."}, "notes": ["Spin–orbit coupling is left out, which can move the gradients at and beside Ir. In our tests it moved some heavy elements' by next to nothing, and Bi's in Bi₂Se₃ by over half."], "structure": {"cell": {"a": 4.561, "b": 8.225, "c": 6.841}, "sites": [["Y", "2a", 0, 0.0722, 0], ["Zr", "2a", 0, 0.3373, 0.363], ["Zr", "2b", 0.5, 0.1741, 0.6559], ["Zr", "2b", 0.5, 0.4238, 0.019], ["Ir", "2a", 0, 0.3421, 0.753], ["Ir", "2b", 0.5, 0.172, 0.2661]], "relaxed_in": "r²SCAN", "starting_structure": "a calculated one from the Alexandria database"}, "values": {"sites": {"Ir1": {"isomer_shift_mm_per_s": 2.32, "quadrupole_splitting_mm_per_s": 2.99, "Vzz_1e21_V_per_m2": 19.3, "asymmetry": 0.21, "Vzz_axis": "at 26° to its shortest bond (to Zr)"}, "Ir2": {"isomer_shift_mm_per_s": 2.5, "quadrupole_splitting_mm_per_s": 3.72, "Vzz_1e21_V_per_m2": 23.3, "asymmetry": 0.48, "Vzz_axis": "at 13° to its shortest bond (to Zr)"}}, "mean_isomer_shift_mm_per_s": 2.41}, "ground_state": {"method": "r²SCAN", "program": "dft", "energy_above_hull_meV_per_atom": 19, "magnetic_order": "none"}, "notes_on_the_results": {"notes": ["The parameters are for atoms at rest. Velocities are for the γ ray of 73 keV. The splitting has the sign of eQVzz, for the ground level's tabulated quadrupole moment Q of +751 mb (Stone, IAEA, INDC(NDS)-0833, 2021). A site's number counts its element's sites in the structure's order.", "By Löwdin's projections in the DFT code, Ir1's d orbitals hold 7.97 electrons, and dxy + dx²−y² − (dxz + dyz)/2 − dz² is −0.04, with z along the axis of Vzz; Ir2's d orbitals hold 7.99 electrons, and dxy + dx²−y² − (dxz + dyz)/2 − dz² is +0.02, with z along the axis of Vzz. These counts move charge from anions to cations, so they compare only between sites with like neighbours, and to about 0.03 electron. A positive imbalance makes Vzz more positive, but uneven p orbitals, which aren't counted, often outweigh it.", "The isomer shift is against Ir metal, from the density at the nucleus by a straight line that is fitted to the measured shifts of 7 sites. So few sites make the known error itself unsure, and five of them are complex ions, which we calculated in salts of our own choice."]}, "run_times": {"this_property": ["r²SCAN single point with electric field gradients (12 atoms, 756 k-points): 1.8 min on 4 vCPUs (Intel Xeon).", "r²SCAN single point with electric field gradients on a coarser k-mesh as a check (12 atoms, 360 k-points): 2.9 min on 4 vCPUs (Intel Xeon).", "r²SCAN single point (12 atoms, 360 k-points): 25 s on 16 vCPUs (AMD EPYC).", "Together these used 25 vCPU-minutes."]}}